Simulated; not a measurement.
{"formula": "La5Ge5Si2", "space_group": "C2/m", "property": "plasma frequency and Fermi velocity", "method": {"name": "r²SCAN", "program": "The DFT code and BoltzTraP2 26.3.1", "known_error": "In our tests on 28 metals, its plasma frequencies missed the measured ones by 13% in the median and were mostly too high, most of all in the magnets Fe and FeSn, at 1.7 and 2.6 times the measured."}, "notes": ["BoltzTraP2 interpolated the bands from 1440 irreducible k-points. The sums over the Fermi surface are at 300 K, without spin–orbit coupling. The plasma frequency is Drude's, unscreened. All electrons are taken to have one mean free path λ, which isn't calculated. Correlations that make electrons heavier are left out."], "values": {"plasma_frequency_eV": 2.74, "rms_fermi_velocity_1e5_m_per_s": 4.06, "resistivity_times_mean_free_path_1e-16_ohm_m2": 28.6, "lowest_plasma_frequency_eV": 1.98, "highest_plasma_frequency_eV": 3.15, "resistivity_times_mean_free_path_along_best_axis_1e-16_ohm_m2": 23.3, "resistivity_times_mean_free_path_along_worst_axis_1e-16_ohm_m2": 48.9}, "structure": {"cell": {"a": 15.334, "b": 4.213, "c": 11.579, "beta": 126.53}, "sites": [["La", "2a", 0, 0, 0], ["La", "4i", 0.3138, 0, 0.4211], ["La", "4i", 0.3734, 0, 0.1788], ["Ge", "2c", 0, 0, 0.5], ["Ge", "4i", 0.059, 0, 0.3139], ["Ge", "4i", 0.3018, 0, 0.8657], ["Si", "4i", 0.3776, 0, 0.732]], "relaxed_in": "r²SCAN", "starting_structure": "a calculated one from the Alexandria database"}, "ground_state": {"method": "r²SCAN", "program": "dft", "energy_above_hull_meV_per_atom": 39, "magnetic_order": "none"}, "notes_on_the_results": {"notes": ["The plasma frequency is 3.15 eV along b, 2.95 at 4° from the normal to the ab plane and 1.98 at 4° from a, with a root mean square of 2.74. On their own k-mesh, these sums have 0.44 states per eV and atom at the Fermi level.", "The resistivity times λ is 23.3 × 10⁻¹⁶ Ω m² at 3° from the normal to the ab plane, 24.0 along b and 48.9 at 3° from a, with a harmonic mean of 28.6."]}, "run_times": {"this_property": ["r²SCAN single point with band energies, 7 runs (12 atoms, 180 k-points): from 15 s (bands at 69 k-points) to 82 s (bands at 1,440 k-points) on 16 vCPUs (AMD EPYC), summing to 4.8 min.", "BoltzTraP2, band interpolation and Boltzmann transport, 4 runs (12 atoms): from 4 s (6 bands, 514 irreducible k-points) to 12 s (7 bands, 1,440 irreducible k-points) on 4 vCPUs (AMD EPYC), summing to 28 s.", "Together these used 79 vCPU-minutes."]}}